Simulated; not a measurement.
{"formula": "Cd2SnGeP4", "space_group": "I-4", "property": "point defect", "of": {"defect": "Al on Ge's site"}, "method": {"name": "HSE06 supercell at one k-point, with the atoms held where r²SCAN left them after a search in PBEsol, and corrected for its size", "program": "VASP 6.6.1, with our DFT code for the band gap and the permittivities, and pydefect 0.10.1 for the correction", "known_error": "Only two deep acceptors' levels were checked, which were 0.06 and 0.13 eV deeper than measured."}, "notes": ["Charges from +1 to −1 were calculated, in a supercell of 48 atoms whose images lie 10.8 Å apart. There, at one mean-value k-point, away from Γ, VASP relaxed nine defect structures with PBEsol, and then, with r²SCAN, the best at each charge that the defect held. A relaxation stops, often at its first step in the second functional, once it is predicted to gain under 4 meV more in the first or 8 meV in the second, and that gain is counted. One that runs out of steps may have up to 50 meV left. The size correction (after Kumagai and Oba) uses a static permittivity of 13.4.", "VASP then ran HSE06 on three of the defect's structures and on the perfect cell, with the atoms held. Those are the states that were stable in r²SCAN or might become so, and the hybrid hasn't tested any other charge. The valence-band top is the perfect cell's highest level, moved by r²SCAN's step from its k-point to the true top, and the gap of 1.4 eV is HSE06's by our DFT code. These values leave out spin–orbit coupling, which hardly changes the ground state's gap.", "This Al has no valence electron left to give once the defect's charge is −1, so at +1 the further holes are on the host's atoms. Only the nearest neighbours are listed, so longer bonds may be left out."], "caution": "Some of these results are doubtful; see the notes after them.", "structure": {"cell": {"a": 5.845, "c": 11.227}, "sites": [["Cd", "2a", 0, 0, 0], ["Cd", "2c", 0, 0.5, 0.25], ["Sn", "2b", 0, 0, 0.5], ["Ge", "2d", 0, 0.5, 0.75], ["P", "8g", 0.2293, 0.2649, 0.6309]], "relaxed_in": "r²SCAN", "starting_structure": "a calculated one from the Open Quantum Materials Database"}, "values": {"host_band_gap_eV": 1.4, "stable_charges": [1, -1], "further_charges_may_be_stable": true, "transition_levels": [{"charges": "+1/-1", "above_valence_band_eV": 0.12, "below_conduction_band_eV": 1.28}]}, "ground_state": {"method": "r²SCAN", "program": "our DFT code", "energy_above_hull_meV_per_atom": 4, "magnetic_order": "none"}, "notes_on_the_results": {"notes": ["As the Fermi level rises through the gap, the defect's charge goes from +1 to −1. (+1/−1) lies 0.12 eV above the valence-band top and 1.28 eV below the conduction-band bottom. It takes more than one electron at once, but there the charge 0 lies 0.09 eV higher by a hydrogen-like estimate, so near that a negative U isn't shown.", "Counting from the valence-band top, the study from r²SCAN's energies, in the same gap, has (+1/0) at 0.00 eV; (0/−1) shallow, about 0.029 eV from the valence-band top by a hydrogen-like model.", "At a charge of −1, it has 4 P at 2.35 Å, where Ge had 4 P at 2.34 Å. At a charge of +1, it has 4 P at 2.28 to 2.37 Å, where Ge had 4 P at 2.34 Å, and lies 0.4 Å off the site, and 2 P atoms have moved 0.9 Å off their sites, and two P have formed a bond of 2.24 Å.", "In HSE06 some of the charge is in a band at a charge of 0, so that state is left out.", "A charge of 0 came out stable in r²SCAN, and here its energy is only an estimate, so the level that skips it may be false.", "The remaining notes are on the crystal's structure and ground state.", "At its size, the gap in r²SCAN is typically 20 to 40% too narrow, by our tests, and can be under half the real one."]}, "run_times": {"this_property": ["Our DFT code, r²SCAN single point (8 atoms, 4×4×4 k-mesh): 6 s on 4 vCPUs (Intel Xeon 6975P-C).", "Our DFT code, HSE06 single point with band energies (8 atoms, 75 k-points, bands at 3 k-points): 63 s on 16 vCPUs (AMD EPYC).", "Our DFT code, r²SCAN single point with band energies (8 atoms, 5×5×5 k-mesh, bands at 4 k-points): 11 s on 4 vCPUs (AMD EPYC).", "Our DFT code, r²SCAN DFPT Γ-point phonons, permittivity and Born charges with their ground state (8 atoms, 128 k-points, further k-points of its own for the field's response): 97 s on 16 vCPUs (AMD EPYC).", "pydefect, finite-size charge corrections, 10 runs: 2 to 3 s each on 4 vCPUs (Intel Xeon), summing to 23 s.", "Its runs, timed or not, include those on the perfect crystal, and the semilocal search for the defect's structures."]}}